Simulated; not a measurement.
{"formula": "Ta2Nb5Ni6", "space_group": "R-3m", "property": "optical response and colour of a metal", "method": {"name": "r²SCAN", "program": "dft", "known_error": "In our tests on 21 metals, its reflectance near 633 nm missed the measured one by 4 percentage points in the median, but by 19 to 28 in copper, TiN and AuAl₂, and in an earlier test by 38 in VN."}, "notes": ["The spectrum is that of independent particles, without local fields or spin–orbit coupling. The free electrons' damping isn't calculated, but taken as 0.1 eV. The transitions between bands are smeared by 0.1 eV, and their lifetimes, which would smooth peaks and dips, are left out.", "A reflectance is a flat surface's at normal incidence, and the colour is that of its mirror reflection in daylight. They and ε are means over polarisations. The film is free-standing and has that mean ε, and the sunlight is AM1.5G. The sphere is far smaller than the wavelength, and a value for a range is a mean over photon energy.", "The lowest plasmon is taken as the first energy at which ε₁ rises through zero with an ε₂ under 2, or under 5 if that zero is sharp. The strongest peak of energy loss can lie far higher. Over 8 eV ε₁ often grazes zero, so the plasmon can be many eV wide, and another zero could have counted. Its energy hasn't been tested against measurement."], "structure": {"cell": {"a": 4.909, "c": 26.686}, "sites": [["Ta", "6c", 0, 0, 0.1644], ["Nb", "3a", 0, 0, 0], ["Nb", "6c", 0, 0, 0.3466], ["Nb", "6c", 0, 0, 0.4517], ["Ni", "18h", 0.1638, 0.8362, 0.7455]], "relaxed_in": "r²SCAN", "starting_structure": "a guess, made by putting other elements into another crystal's structure, and relaxing or resizing it with learned potentials"}, "values": {"unscreened_plasma_energy_of_free_electrons_eV": 2.78, "least_unscreened_plasma_energy_over_polarisations_eV": 2.69, "polarisation_of_plasmon_and_onset": "none, as they are those of the mean ε", "lowest_plasmon_eV": 19.33, "interband_onset_eV": null, "reflectance_percent": {"450 nm": 58, "550 nm": 59, "633 nm": 59, "650 nm": 60}, "permittivity_at_633_nm": {"ε1": -2.9, "ε2": 25}, "interband_ε2": {"0.5 eV": 136, "0.75 eV": 100, "1 eV": 59, "1.25 eV": 43, "1.5 eV": 35, "2 eV": 24, "3 eV": 19, "5 eV": 11}, "plasmonic_quality_−ε1/ε2_at_633_nm": 0.12, "colour_CIELAB": {"L*": 81, "a*": -1, "b*": 0, "C*": 1}, "sunlight_absorbed_by_an_opaque_piece_percent": 35, "daylight_through_a_10_nm_film_percent": 16, "width_of_hyperbolic_range_eV": 0.0, "absorption_of_a_small_sphere_in_water_um2_per_um3": {"400 to 700 nm": 11, "700 to 1350 nm": 3.6}, "mean_interband_ε2_from_800_to_2500_nm": 69}, "ground_state": {"method": "r²SCAN", "program": "dft", "energy_above_hull_meV_per_atom": 7, "magnetic_order": "none"}, "notes_on_the_results": {"notes": ["The free electrons' plasma energy is 2.78 eV (2.7 across c and 3.0 along c). The mean ε₁ first rises through zero at 2.14 eV, but with an ε₂ of 25 that is too damped to count as a plasmon. The lowest zero that is sharp, or has little loss, is the plasmon at 19.33 eV.", "The mean ε₂ of the transitions between bands is already over 1 at 0.3 eV, the lowest energy that is looked at, so no onset is given. A clear window, in which it stays under 1 just above the plasmon, is looked for only where the plasmon lies under 5 eV.", "At 633 nm, depending on the polarisation, it reflects 61% across c and 56% along c, a contrast of 5 points.", "The absorption of a small sphere of it in water has no strong, clear peak between 0.5 and 5 eV, but rises to 45 μm² per μm³ by 5 eV. The sphere's plasmon needs ε₁ near −3.5 and a small ε₂.", "From 2.64 eV to 3.18 eV, ε₁ is negative for one polarisation and positive for another, and that is the widest of several such stretches. But to count as hyperbolic it has to be larger in size than ε₂ in both, and no such range is 0.05 eV wide. Within that stretch it comes nearest at 2.84 eV, where ε is −5.9 + 20i across c and 1.5 + 21i along c."]}, "run_times": {"this_property": ["r²SCAN single point with independent-particle optics (13 atoms, 392 k-points, 224 bands, k·p interpolation between the k-points): 3.1 min on 4 vCPUs (AMD EPYC)."]}}